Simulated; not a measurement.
{"fragment": "SiI2CH3", "formula": "SiCH3I2", "face": "tetragonal MoSi₂(112)", "about": "Part of a network of reactions for the thermal atomic layer deposition of MoSi2 on itself. The slab was cut from the crystal at rev-vdW-DF2's lattice (a = 3.215, c = 7.867 Å), and is 8.3 Å thick, with its lowest 57% of atoms held and Si outermost. In rev-vdW-DF2 it had the lowest surface energy of 19 endings of 9 low-index faces that aren't polar, each in its smallest cell, at chemical potentials midway between those of the film's equilibria with its two neighbouring solids. In rev-vdW-DF2's tests of this slab with Cl, CO and an adatom, a finer k-mesh than the energies' moved an energy of adsorption by up to 0.02 eV (1.8%), a wider cell (where the site was the same) by 0.03 eV (2.3%), and more held layers by 0.09 eV (7.4%), where the percentages are of those energies' mean size. Its outer atoms shift off their symmetric places, in patterns that lie within 0.02 eV a cell of one another. The film is taken to be this form of the crystal, though it may grow in another, or be amorphous.", "method": "Plane-wave PAW DFT. rev-vdW-DF2 made the structures and vibrations, from starts that learned potentials proposed, and r²SCAN+rVV10, optB88-vdW and RPBE are single points on those structures. optB88-vdW is close kin to rev-vdW-DF2, so their agreement shows little, and RPBE has no dispersion, so it binds large fragments too weakly. A star marks what is adsorbed. Each fragment is alone in its cell on a clean face, where a film that grows is crowded and rough. Energies are electronic, with no zero-point energy unless they say so. The slab is Mo24Si60, with its lowest 48 atoms held, in a cell of 1.24 nm² by 25 Å, with a dipole correction. Its k-mesh is 2×2 shifted for structures and 3×3 for energies, which are extrapolated from a Gaussian smearing of 0.2 eV. Each energy had a search for lower electronic states. rev-vdW-DF2's also tested for a magnet, and the other methods have spin only where it found one. Free molecules and solids were relaxed in rev-vdW-DF2 too, in cells and meshes of their own, and each method has one cutoff for them and the slab. Atoms count as bonded within 1.22 times the sum of their covalent radii plus 0.1 Å, and hollows of different stacking aren't told apart. Wavenumbers are with the slab held still, so by the reduced mass the stretch of a bond to one of its atoms is too low, by up to about half where that atom is much the lighter.", "search": "The learned potential PET-MAD relaxed 112 starts, which were made by docking it at random sites. It then tried 64 changes to the lowest. Another learned potential relaxed 144 more starts. DFT relaxed 5 of the proposed structures.", "known_errors": ["Against 9 binding energies of H, O and small molecules on Ru, Rh and Ir, derived from measurements, the mean absolute error was 0.33 eV (29% of the mean size) in rev-vdW-DF2, 0.49 (43%) in r²SCAN+rVV10, 0.33 (29%) in optB88-vdW and 0.29 (25%) in RPBE. In rev-vdW-DF2, all of them were too strong. RPBE's error is mostly that of NH₃ and two alkanes, which it binds too weakly or not at all. In rev-vdW-DF2, 7 differences between them of over 0.2 eV (0.61 on average) were 25% off, and 100% had the right sign. So rev-vdW-DF2 missed our pass mark (0.2 eV and 25%, with differences under 50% off and 85% right in sign). Trends between faces are barely tested. No measured case had a halogen, a precursor or a large ligand, or was on Mo or a compound.", "A random 75 early fragments were searched again, about three times as hard and from another seed. In rev-vdW-DF2 that found a state over 0.1 eV lower (3% of a mean formation energy) in 6 of them, by at most 0.8 eV. The larger ones among them had had about 50 to 65 starts on PET-MAD, where later ones have 112."], "first_starts_that_became_something_else_on_PET-MAD": {"SiICH3* + I*": 30, "SiCH3* + 2 I*": 4}, "formation_energy_eV": {"reaction": "CH4(g) + SiH4(g) + 2 HI(g) → SiI2CH3* + 3.5 H2(g)", "rev-vdW-DF2": -2.62, "r²SCAN+rVV10": -2.73, "optB88-vdW": -2.74, "RPBE": -1.5, "range": "1.24 eV, 52% of their mean size (0.12 eV without RPBE)", "signs": "agree"}, "in_rev-vdW-DF2": {"bonded": "Si to 1 Si", "bonds_to_the_slab_Å": {"Si5–Si(s)": [2.34]}, "own_bonds_Å": {"C1–H2": 1.1, "C1–H3": 1.1, "C1–H4": 1.1, "C1–Si5": 1.87, "Si5–I6": 2.5, "Si5–I7": 2.49}, "bader_charge_e": -0.15, "bader_charges_e": {"C1": -0.72, "H2": 0.03, "H3": 0.04, "H4": 0.03, "Si5": 1.47, "I6": -0.49, "I7": -0.5}, "work_function_eV": {"clean": 4.58, "with_it": 4.65}, "largest_move_of_a_slab_atom_Å": 0.09, "wavenumbers_cm-1": "10 16 19 47 52 87 132 147 169 222 345 349 683 766 770 1223 1387 1393 2940 3019 3036", "poses_and_their_eV_above_it_on_the_structures_mesh": [["Si to 1 Si", 0.0], ["Si to 1 Si", 0.02]], "structure_Å": "C1 0.00 0.00 3.36; H2 -1.06 0.10 3.07; H3 0.10 0.13 4.45; H4 0.35 -1.01 3.09; Si5 1.02 1.27 2.44; I6 0.22 3.55 3.07; I7 3.40 1.02 3.12; Si(s) 1.03 1.18 0.09"}, "run_times": ["a search for a fragment's poses with the learned potential PET-MAD (91 atoms): 537 s on 16 vCPUs (AMD EPYC).", "relaxations with a learned potential, and not DFT (91 atoms): 24 s on one shared H100.", "rev-vdW-DF2 relaxation of a slab, 6 runs (84 to 91 atoms): 23 to 425 s each on 16 vCPUs (AMD EPYC, Intel Xeon).", "rev-vdW-DF2 single point on a slab, with a search for lower electronic states, 3 runs (84 to 91 atoms): 16 to 583 s each on 16 vCPUs (AMD EPYC, Intel Xeon).", "r²SCAN+rVV10 single point on a slab, with a search for lower electronic states, 2 runs (84 to 91 atoms): 92 to 221 s each on 16 vCPUs (AMD EPYC, Intel Xeon).", "optB88-vdW single point on a slab, with a search for lower electronic states, 2 runs (84 to 91 atoms): 29 to 48 s each on 16 vCPUs (AMD EPYC).", "RPBE single point on a slab, with a search for lower electronic states, 2 runs (84 to 91 atoms): 35 to 41 s each on 16 vCPUs (AMD EPYC).", "rev-vdW-DF2 force constants of an adsorbate by finite differences in the DFT code, 2 runs (91 atoms): 375 to 457 s each on 16 vCPUs (Intel Xeon)."]}